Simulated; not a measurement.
{"formula": "KGaSnSe4", "space_group": "I222", "property": "the gap in a hybrid made for molecules, with unscreened exchange at long range", "method": {"name": "a long-range corrected hybrid, starting from the crystal as relaxed in r²SCAN+rVV10", "program": "dft", "settings": {"hybrid": "LC-wPBE"}, "run_in": "LC-ωPBE", "as_run": ["The DFT code calculated the crystal as relaxed in r²SCAN+rVV10, with no atom moved, in LC-ωPBE, which has no exact exchange at short range and 100% at long range, on PBE."], "in_general": "CAM-B3LYP (Yanai et al., 2004) and LC-ωPBE (Vydrov and Scuseria, 2006) lack a crystal's screening. Spin–orbit coupling and zero-point motion are left out. Allowing for those, in our tests CAM-B3LYP's gaps were 1 to 3 eV too wide in semiconductors and main-group oxides, and LC-ωPBE's 4 to 5, reaching 5 and 7 with partly filled d shells. CAM-B3LYP was within about 1 eV in alkali halides and alkaline-earth fluorides. The DFT code gives the levels and the moments. Our own scripts find the band edges, taking levels between the k-mesh's points from a like hybrid of shorter range.", "caveats": ["The real crystal is tetragonal, of the TlSe type, with Ga and Sn mixed on one site and half its K sites empty. This is an ordered model of it, in I222."]}, "notes": ["The DFT code calculated the crystal as relaxed in r²SCAN+rVV10, with no atom moved, in LC-ωPBE, which has no exact exchange at short range and 100% at long range, on PBE."], "values": {"band_gap_by_LC-ωPBE_in_eV": 7.37}, "structure": {"cell": {"a": 6.434, "b": 8.118, "c": 8.126}, "sites": [["K", "2a", 0, 0, 0], ["Ga", "2c", 0, 0, 0.5], ["Sn", "2d", 0, 0.5, 0], ["Se", "8k", 0.2368, 0.1676, 0.662]], "relaxed_in": "r²SCAN+rVV10", "starting_structure": "a guess, made by ordering the partly filled sites of an entry of the Crystallography Open Database"}, "notes_on_the_results": {"notes": ["Band gap (LC-ωPBE): 7.37 eV, indirect, from a point near k = (0, 0.28, 0.27) to the zone-boundary point k = (0, 0, 1). The least direct gap is 7.59 eV, at the zone-boundary point k = (0, 0, 1). r²SCAN+rVV10's own gap is 1.98 eV, and direct. Here k is in the reciprocal axes of the conventional cell."]}, "run_times": {"this_calculation": ["LC-ωPBE single point (7 atoms, 45 k-points): 74 s on 16 vCPUs (AMD EPYC).", "The DFT code, double-range-separated hybrid single point with band energies (7 atoms, 45 k-points, bands at 8 k-points): 1.9 min on 16 vCPUs (Intel Xeon).", "Together these used 50 vCPU-minutes."]}}